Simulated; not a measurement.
{"formula": "Sr2RuO4", "space_group": "I4/mmm", "property": "core-level shift in X-ray photoemission", "of": {"line": "Ru 3d", "reference": "ruthenium, in space group 194"}, "method": {"name": "r²SCAN without spin–orbit coupling, with a core electron lifted to the Fermi level on one atom in a supercell of 56 atoms, and the valence electrons relaxed (ΔSCF). Our own script subtracts the reference crystal's result", "program": "VASP 6.6.1", "known_error": "Our only tests on magnets were ten lines of Fe, Co, Ni, NiO, Co₃Sn₂S₂, CuBi₂O₄ and VN (to which r²SCAN gives moments), of which divalent Cu's lay 1.5 eV below the measured one, and the others from 0.7 below to 0.4 above, while in ionic oxides without moments most lines were about 1 eV too high."}, "notes": ["A positive shift is a higher binding energy than the reference's. The initial-state part is from the level's depth in the ground state, and the screening part is positive where the hole is screened less well than in the reference. Satellites, vibrations and surfaces are left out.", "The level's depth is from the crystal's own cell, and the screening part from two runs of the supercell with the same settings, with the hole and without. There the hole's atom is a species of its own, and the others may have softer PAW files.", "The reference was calculated at its measured structure.", "The remaining notes are on the crystal's structure and ground state.", "Without a U, r²SCAN can turn an insulating oxide or halide with moments into a metal.", "r²SCAN can give a metal moments that are too large, or that the real one lacks, and can choose the wrong order."], "caution": "Some of these results are doubtful; see the notes after them.", "values": {"binding_energy_shift_eV": null, "counted_from": "the Fermi level", "reference_counted_from": "the Fermi level"}, "structure": {"cell": {"a": 3.89, "c": 12.692}, "sites": [["Sr", "4e", 0, 0, 0.3538], ["Ru", "2a", 0, 0, 0], ["O", "4c", 0, 0.5, 0], ["O", "4e", 0, 0, 0.1618]], "relaxed_in": "r²SCAN", "starting_structure": "a measured one from the Crystallography Open Database"}, "ground_state": {"method": "r²SCAN", "program": "our DFT code", "energy_above_hull_meV_per_atom": 0, "magnetic_order": "ferromagnetic", "kind_of_order_is_decided_in_this_method": false}, "notes_on_the_results": {"notes": ["A magnetic oxide or halide that has no gap here may be a false metal, whose orbitals can rearrange throughout the supercell once the hole lowers the symmetry, and so make the hole too cheap. In a cell of 28 atoms a hole's cost differs by 0.21 eV, for that reason or another, so these numbers aren't counted as this crystal's values.", "These are the figures that aren't counted. Ru: 280.73 eV, which is 0.73 higher than in ruthenium: +1.17 from the level's depth in the ground state, and −0.44 from the screening of the hole.", "The spins were started in the crystal's ferromagnetic order. The reference, ruthenium, is calculated with no moments allowed, so any shift includes what the moments themselves do. The calculated moment on Ru, if it is real, would split the line into a multiplet. That is left out, since the level is averaged over both spins, so a spectrum's tallest peak may lie elsewhere. The hole changes its atom's valence moment from 1.1 to 0.3 μB. A real line then has satellites, and this is the energy of its best screened part.", "The remaining notes are on the crystal's structure and ground state.", "The magnetic order is undecided, since the lowest states are too close to rank with confidence.", "The Ru ions lie on a symmetry axis and, by a rough count from the net moment, may have their d level partly filled, and no run started from a Jahn–Teller distortion that alternates from ion to ion. So r²SCAN could have missed a gap that needs such a distortion, or an order of the orbitals or charges.", "The ground state leaves out spin–orbit coupling, which is strong on Ru, and can change or remove the moments, and with them the order and any gap."]}, "run_times": {"this_property": ["VASP, r²SCAN ground state with its core levels, 2 runs: 35 s (2 atoms, 9,216 k-points) and 71 s (7 atoms, 972 k-points, spin-polarised) on 16 vCPUs (AMD EPYC).", "VASP, r²SCAN ΔSCF core-level binding energy from a ground state and a core-hole run, 3 runs: from 7.2 min (36 atoms, 4×4×4 k-mesh) to 36 min (56 atoms, 32 k-points, spin-polarised) on 16 vCPUs (AMD EPYC), summing to 73 min.", "Together these used 20 vCPU-hours.", "Its runs, timed or not, include those on its reference."]}}